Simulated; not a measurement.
{"formula": "Na2OsO4", "space_group": "P-62m", "property": "Bader charges", "method": {"name": "r²SCAN, with Bader's analysis of the density", "program": "our DFT code", "known_error": "In our tests on over 100 crystals, our DFT code's and VASP's mean charges of an element differed by 0.01 e in the median, and by about 0.3 e at most, in perchlorates, where our DFT code's match a calculation with all the electrons."}, "notes": ["Sites are numbered by element in the order of the structure's list, and are given only where an element's atoms differ by 0.05 e or more.", "A Bader charge is not an oxidation state: in a salt it's usually smaller, and in an alloy it also counts how the atoms share the space.", "Our own script averages the atoms' charges, and gives any maximum of the density on a bond between two like atoms of a non-metal or metalloid to those atoms.", "The values leave out spin–orbit coupling.", "The remaining notes are on the crystal's structure and ground state.", "A real form can lie above another if it is made at high pressure or temperature. DFT can also misrank two forms, as r²SCAN puts rutile above anatase, and hcp Co above bcc."], "caution": "The crystal's structure or ground state is in some doubt; see the notes after the results.", "values": {"mean_charges_e": {"Na": 0.89, "Os": 2.49, "O": -1.07}, "charges_of_unlike_sites_e": {"O1": -1.06, "O2": -1.17, "O3": -1.02}, "mean_basin_volumes_Å3": {"Na": 8.0, "Os": 10.8, "O": 13.8}}, "structure": {"cell": {"a": 9.495, "c": 3.159}, "sites": [["Na", "1a", 0, 0, 0], ["Na", "2d", "1/3", "2/3", 0.5], ["Na", "3g", 0.3049, 0, 0.5], ["Os", "3f", 0.6703, 0, 0], ["O", "3g", 0.5425, 0, 0.5], ["O", "3g", 0.8064, 0, 0.5], ["O", "6j", 0.2159, 0.4325, 0]], "relaxed_in": "r²SCAN", "starting_structure": "a calculated one from the Materials Project"}, "ground_state": {"method": "r²SCAN", "program": "our DFT code", "energy_above_hull_meV_per_atom": 10, "magnetic_order": "none"}, "notes_on_the_results": {"notes": ["The remaining notes are on the crystal's structure and ground state.", "The crystal lies 10 meV per atom above another structure of this formula, one built by analogy with a form of Na₂UO₄, in space group Pba2.", "At its size, the gap in r²SCAN is typically 20 to 40% too narrow, by our tests, and can be under half the real one."]}, "run_times": {"this_property": ["Our DFT code, r²SCAN single point with Bader charges (21 atoms, 192 k-points): 27 s on 4 vCPUs (AMD EPYC)."]}}